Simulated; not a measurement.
{"formula": "MgFeV(P2O7)2", "space_group": "P1", "property": "effective masses", "method": {"name": "r²SCAN+U without spin–orbit coupling or phonons, as the bare bands' conductivity masses, averaged over each edge's carriers at 300 K", "program": "The DFT code and BoltzTraP2 26.3.1"}, "notes": ["A carrier's mass is the harmonic mean over directions.", "The distance to the next band is the least at one k-point, among the states within 0.1 eV of the edge.", "A density-of-states mass is that of one band with both spins which would hold as many carriers.", "The moments are held in their order, which a real crystal may have lost at 300 K. Another order, even of nearly the same energy, can halve or double a heavy mass.", "Values are capped at 50 mₑ. A heavier mass is only rough, and the interpolation's noise can make it far too light.", "These masses can depend strongly on the U, and with the same U two codes differed by a quarter in one of our tests. Real carriers in such a crystal may hop as small polarons, which are left out.", "Coordinates of k are in the reciprocal axes of the conventional cell.", "The remaining notes are on the crystal's structure and ground state.", "In our tests on oxides, the gap in r²SCAN with a U missed measured ones by 0.5 eV on average, and was about as often too wide as too narrow.", "r²SCAN+U can choose the wrong magnetic order, or give one to a crystal that really has none."], "caution": "Some of these results are doubtful; see the notes after them.", "values": {"electron_mass_mₑ": "over 50", "electron_masses_by_direction_mₑ": {"at 3° from a": "over 50", "at 3° from the normal to the ac plane": "over 50", "at 2° from c": "over 50"}, "electron_density_of_states_mass_mₑ": 21, "effective_density_of_conduction_states_at_300_K_per_cm3": 2.4e+21, "conduction_bottom_at": "zone-boundary point k = (−0.5, 0.5, 0.5)", "distance_to_the_next_conduction_band_of_its_spin_eV": 0.03, "distance_to_the_conduction_bottom_of_the_other_spin_eV": 1.93, "hole_mass_mₑ": 20, "hole_masses_by_direction_mₑ": {"at 7° from a": 9.2, "at 15° from [11−1]": 29, "at 25° from the normal to the ac plane": "over 50"}, "hole_density_of_states_mass_mₑ": 9.0, "effective_density_of_valence_states_at_300_K_per_cm3": 6.7e+20, "valence_top_at": "zone-boundary point k = (−0.5, 0.5, 0.5)", "distance_to_the_next_valence_band_of_its_spin_eV": 0.08, "distance_to_the_valence_top_of_the_other_spin_eV": 1.67}, "structure": {"cell": {"a": 4.85, "b": 6.878, "c": 8.245, "alpha": 90.44, "beta": 90.91, "gamma": 109.18}, "sites": [["Mg", "1a", -0.0012, 0.0039, -0.0023], ["Fe", "1a", 0.5796, 0.5604, 0.8564], ["V", "1a", 0.0235, 0.0294, 0.3794], ["P", "1a", 0.0252, 0.3906, 0.0886], ["P", "1a", 0.1947, 0.8153, 0.6845], ["P", "1a", 0.4203, 0.7914, 0.1873], ["P", "1a", 0.6094, 0.2113, 0.5907], ["O", "1a", 0.0719, 0.807, 0.516], ["O", "1a", 0.2034, 0.912, 0.1806], ["O", "1a", 0.202, 0.3418, 0.9485], ["O", "1a", 0.2371, 0.5541, 0.2097], ["O", "1a", 0.346, 0.6591, 0.7116], ["O", "1a", 0.4209, 0.2051, 0.4414], ["O", "1a", 0.4269, 0.0407, 0.7188], ["O", "1a", 0.5723, 0.8065, 0.0234], ["O", "1a", 0.6257, 0.8425, 0.3301], ["O", "1a", 0.6845, 0.4074, 0.6909], ["O", "1a", 0.7864, 0.4704, 0.0348], ["O", "1a", 0.8826, 0.1596, 0.5549], ["O", "1a", 0.9205, 0.1899, 0.1817], ["O", "1a", 0.9702, 0.8071, 0.8181]], "relaxed_in": "r²SCAN+U (U = 2.5 eV on Fe and 1 eV on V)", "starting_structure": "a calculated one from the Alexandria database"}, "ground_state": {"method": "r²SCAN+U", "program": "dft", "energy_above_hull_meV_per_atom": 27, "magnetic_order": "ferrimagnetic"}, "notes_on_the_results": {"notes": ["Electrons, whose edge lies at the zone-boundary point k = (−0.5, 0.5, 0.5): 87 mₑ at 3° from a, 420 at 3° from the normal to the ac plane and 1900 at 2° from c, with a harmonic mean of 210. Their density-of-states mass, that of one band with both spins which would hold as many carriers as all their valleys do, is 20.7 mₑ. At the edge's own wavevector, the next band of its spin lies 0.11 eV higher. Among the states within 0.1 eV of the edge, that vertical distance falls to about 0.03 eV. The other spin's edge lies about 1.93 eV higher.", "Holes, whose edge lies at the zone-boundary point k = (−0.5, 0.5, 0.5): 9.15 mₑ at 7° from a, 29.1 at 15° from [11−1] and 240 at 25° from the normal to the ac plane, with a harmonic mean of 20.3. Their density-of-states mass, that of one band with both spins which would hold as many carriers as all their valleys do, is 8.96 mₑ. At the edge's own wavevector, the next band of its spin lies 0.24 eV lower. Among the states within 0.1 eV of the edge, that vertical distance falls to about 0.08 eV. The other spin's edge lies about 1.67 eV lower.", "The gap of these bands, 1.13 eV, is well under HSE06's, 2.35, but HSE06 can overstate the gaps of such compounds, so either may be the nearer."], "on_the_method": {"known_error": "We have no test on magnets or on bands as narrow as its electrons' and holes', whose masses depend strongly on the functional and the U, and whose real carriers often hop as small polarons."}}, "run_times": {"this_property": ["r²SCAN+U single point with band energies, 5 runs (21 atoms, 160 k-points, spin-polarised): from 47 s (bands at 1 k-point) to 2.2 min (bands at 320 k-points) on 16 vCPUs (AMD EPYC), summing to 7.9 min.", "BoltzTraP2, band interpolation and Boltzmann transport (21 atoms, 5 bands, 288 irreducible k-points): 4 s on 4 vCPUs (AMD EPYC).", "Together these used 2.1 vCPU-hours."]}}